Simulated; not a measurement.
{"material": "amorphous SiO₂/largely crystalline HfO₂ with an oxide layer of 75% Sn and 25% Sr", "family": "dipole layers between amorphous silica and largely crystalline hafnia", "design": {"dopant": "Sr", "codopant": "Sn", "share": 75}, "added_cations_1e14_per_cm2": {"Sn": 5.44, "Sr": 1.81}, "method": "Learned potentials made this structure. NEP89 quenched the two films, and PET-MAD relaxed them, and then, with every mass set to 25 u, melted the middle of the stack at 5000 K, held it at 3200 K for 4.5 ps, cooled it to 1400 K in 9 ps and then to 100 K, and relaxed it. r²SCAN at 500 eV (PAW, Γ point, dipole correction) then relaxed it for up to 12 steps, towards 0.12 eV/Å. Atoms tagged 0 stayed where the potentials put them, and those tagged 2 moved as one body. The undoped stacks' and crystalline oxides' values were calculated beforehand in the DFT code, with the same PAW files. A threshold shift is the vacuum step of a blank, which is the same stack with a layer of HfO₂, less this stack's.", "check_against_measurements": "This method missed its check: for six elements, differences between mean shifts were 0.32 V off, where 0.25 was allowed and predicting no change gives 0.44. That supports a large change's direction, and not its size. The other quantities are unchecked. No measured shift was compared for Sn. Measured with Sr alone, in other stacks: the most negative of five caps of unknown dose (Kirsch et al., Applied Physics Letters, 2008), whose shifts were 0.25 to 0.6 V in size (Sivasubramani et al., VLSI Symposium 2007).", "limits": "There is no silicon channel, gate metal or fixed charge, and the layer was put at the interface by hand. The potentials have no explicit long-range electrostatics. PET-MAD's energies favour large dipoles more than r²SCAN's do, so it probably exaggerates differences between layers. The slab's free faces can set its gap. The melt's height is fixed by an assumed volume for each oxide, which the added thickness mostly repeats.", "note": "This is one small glass. Its step scatters from glass to glass by 0.6 to 1.2 V, depending on the layer, so only the mean of many is a prediction. A state's shares are as the DFT code divides it among the atoms, and another division would give other shares.", "zero_of_the_shifts": "The blank only adds HfO₂ to HfO₂, which should shift nothing, yet its vacuum step lies 0.26 ± 0.05 V from that of the stack with no layer, for an unknown cause. So the zero of these shifts is unsure by about that much, and those from the blank were mostly more negative than the measured ones.", "threshold_shift_of_all_cells_V": {"mean": -0.288, "standard_error": 0.073, "cells": 123, "mean_from_the_stack_with_no_layer": -0.022}, "r2SCAN": {"vacuum_step_hafnia_less_silica_eV": -0.169, "slab_gap_eV": 2.458, "highest_filled_state_shares": {"O": 0.95, "Si": 0.0, "Hf": 0.05, "Sn": 0.0, "Sr": 0.0}, "lowest_empty_state_shares": {"O": 0.59, "Si": 0.04, "Hf": 0.05, "Sn": 0.32, "Sr": 0.01}, "threshold_shift_V": -1.672, "largest_force_left_eV_per_angstrom": 0.05, "dopants": {"Sn": {"effective_coordination_number": 4.99, "oxygen_bond_angstrom": 2.037, "share_of_its_oxygens_on_Si": 0.4, "share_of_its_oxygens_on_Hf": 0.64}, "Sr": {"effective_coordination_number": 5.72, "oxygen_bond_angstrom": 2.591, "share_of_its_oxygens_on_Si": 0.46, "share_of_its_oxygens_on_Hf": 0.69}}, "Si_O_Si_bridges": 40, "oxygens_on_one_Si": 16, "O_O_bonds": 0}, "structure_from_the_learned_potentials": {"cell_angstrom": [10.5, 10.5, 30.0], "elements": "O Si O Si O O Si Si O Si O Si O O O O Si O O O O Si Si O O O Si O O O O O Si O O O O Si O O O O Si O O Si Si Si O O O Si O O Si O O O O O O Si Si O O O O O Si Si Si Si O Hf O O Hf O O O Hf Hf O O O Hf O Hf O Hf O O Hf O O O O Hf O O O O O Hf Hf O O Hf Hf O O Hf Hf O Hf O O Hf O O O O O O O O Hf O Hf O Hf O O O O O O Hf O O O Hf Hf Hf O Sn O O O O O Sn Sn O Sn Sn O Sn O Sr O Sr O O O O", "tags": "0011100001111100010101111001100101010111011010111111001101100000000000111122222221121211112122221211111121212222222221211112222111221212111121111111111111111111111111", "positions_angstrom": [[10.264, 2.8, 5.733], [2.263, 7.018, 7.277], [4.354, 6.139, 13.922], [8.747, 0.34, 11.605], [3.677, 7.184, 11.461], [3.798, 2.827, 8.522], [10.419, 5.594, 7.772], [8.931, 3.667, 6.241], [3.517, 6.931, 6.274], [4.026, 7.476, 13.047], [3.564, 1.243, 10.766], [4.363, 2.47, 9.972], [7.586, 3.981, 11.5], [5.639, 9.989, 11.028], [2.628, 7.058, 8.857], [5.298, 7.05, 8.098], [6.586, 6.3, 8.69], [7.785, 9.777, 12.541], [7.691, 7.498, 8.755], [8.673, 6.392, 10.925], [1.378, 5.684, 7.094], [1.929, 1.398, 15.052], [6.091, 9.86, 12.55], [9.342, 2.533, 10.278], [10.353, 0.133, 11.336], [4.754, 1.205, 6.58], [3.985, 2.627, 6.918], [7.923, 0.368, 10.203], [6.48, 5.981, 18.812], [5.816, 10.239, 8.551], [1.142, 0.468, 6.363], [2.714, 8.128, 13.743], [9.658, 3.0, 8.803], [2.406, 2.055, 13.605], [2.437, 2.69, 6.369], [10.162, 8.714, 15.24], [10.167, 6.987, 8.549], [7.314, 5.57, 11.434], [4.34, 3.586, 11.134], [5.355, 8.55, 13.178], [7.506, 3.908, 5.455], [1.662, 8.659, 10.847], [6.339, 0.406, 9.88], [3.308, 9.922, 7.673], [10.083, 4.21, 12.208], [5.055, 7.336, 6.51], [0.473, 9.547, 10.237], [9.031, 7.348, 9.641], [6.285, 5.81, 10.204], [8.645, 1.745, 12.51], [9.566, 8.725, 10.205], [0.673, 5.431, 12.389], [1.452, 8.335, 6.769], [1.031, 9.946, 8.769], [2.343, 7.214, 10.494], [1.945, 4.742, 13.05], [5.306, 8.948, 6.287], [1.224, 6.116, 10.997], [6.909, 6.05, 12.92], [5.923, 6.235, 5.645], [10.247, 4.506, 8.955], [1.723, 9.815, 7.348], [6.281, 4.722, 6.216], [6.855, 5.044, 7.706], [4.933, 3.802, 6.288], [8.547, 2.899, 7.624], [9.44, 5.187, 6.551], [0.447, 2.175, 8.218], [0.943, 2.064, 6.648], [4.836, 10.209, 7.245], [6.268, 6.762, 17.395], [8.955, 3.181, 11.714], [0.467, 4.803, 20.855], [9.724, 10.496, 16.212], [0.658, 6.394, 24.482], [0.652, 8.836, 24.543], [9.407, 2.448, 24.12], [2.403, 6.443, 22.523], [4.153, 6.393, 24.48], [2.404, 1.196, 22.539], [2.403, 7.689, 24.112], [2.903, 4.111, 14.625], [9.527, 1.845, 19.514], [9.404, 9.168, 22.73], [1.978, 7.884, 16.828], [5.906, 2.448, 24.121], [6.221, 3.485, 17.978], [3.07, 5.925, 17.244], [6.806, 6.236, 15.906], [7.969, 2.347, 18.111], [5.901, 6.447, 22.522], [2.538, 2.612, 16.01], [0.656, 5.031, 23.005], [2.404, 3.914, 22.723], [7.655, 8.836, 24.545], [0.655, 3.593, 24.539], [7.636, 10.204, 20.806], [9.404, 7.692, 24.113], [8.576, 0.002, 17.942], [4.242, 4.97, 20.838], [7.734, 5.005, 20.915], [1.887, 5.672, 15.595], [4.224, 0.052, 20.91], [9.401, 10.376, 19.843], [4.154, 10.282, 23.021], [3.217, 4.211, 18.312], [9.407, 6.444, 22.526], [9.316, 3.69, 20.415], [7.656, 10.284, 23.023], [5.906, 3.918, 22.726], [7.656, 1.151, 24.498], [2.405, 2.446, 24.121], [0.654, 10.283, 23.022], [9.408, 3.914, 22.721], [7.658, 5.03, 23.002], [0.658, 1.149, 24.498], [4.152, 8.834, 24.541], [5.9, 1.102, 20.448], [4.156, 1.148, 24.496], [4.668, 6.946, 17.336], [5.92, 1.958, 9.847], [0.632, 10.006, 17.627], [9.756, 8.306, 19.53], [5.906, 9.172, 22.733], [7.658, 3.593, 24.536], [5.905, 1.2, 22.539], [5.904, 7.69, 24.112], [1.836, 2.618, 20.14], [6.462, 10.02, 17.045], [5.713, 0.83, 13.255], [4.154, 5.03, 23.004], [2.403, 9.169, 22.73], [7.274, 2.652, 20.34], [9.405, 1.195, 22.54], [0.702, 10.406, 20.802], [7.653, 6.396, 24.476], [1.861, 6.252, 18.937], [2.456, 0.765, 20.22], [4.7, 2.582, 19.794], [8.865, 4.078, 18.57], [4.154, 3.591, 24.537], [4.385, 2.632, 17.525], [2.38, 4.483, 20.173], [6.004, 4.296, 19.904], [2.592, 9.237, 19.181], [2.819, 9.86, 17.219], [7.054, 8.176, 17.612], [0.335, 1.266, 15.171], [4.369, 4.531, 16.09], [6.296, 0.844, 18.519], [2.584, 10.474, 15.349], [1.228, 7.503, 14.86], [4.094, 2.09, 12.509], [8.492, 1.908, 16.241], [1.037, 8.095, 18.785], [5.914, 4.994, 14.549], [0.053, 6.569, 13.434], [7.013, 1.731, 14.82], [7.317, 3.609, 14.385], [8.176, 7.731, 14.206], [5.538, 1.53, 16.14], [7.668, 7.412, 20.478], [7.604, 10.206, 15.292], [4.664, 3.439, 13.845], [4.68, 9.44, 16.82], [3.197, 1.089, 18.225]]}, "structure_after_r2SCAN": {"cell_angstrom": [10.5, 10.5, 30.0], "elements": "O Si O Si O O Si Si O Si O Si O O O O Si O O O O Si Si O O O Si O O O O O Si O O O O Si O O O O Si O O Si Si Si O O O Si O O Si O O O O O O Si Si O O O O O Si Si Si Si O Hf O O Hf O O O Hf Hf O O O Hf O Hf O Hf O O Hf O O O O Hf O O O O O Hf Hf O O Hf Hf O O Hf Hf O Hf O O Hf O O O O O O O O Hf O Hf O Hf O O O O O O Hf O O O Hf Hf Hf O Sn O O O O O Sn Sn O Sn Sn O Sn O Sr O Sr O O O O", "tags": "0011100001111100010101111001100101010111011010111111001101100000000000111122222221121211112122221211111121212222222221211112222111221212111121111111111111111111111111", "positions_angstrom": [[10.264, 2.8, 5.733], [2.263, 7.018, 7.277], [4.567, 6.189, 13.827], [8.834, 0.395, 11.547], [3.778, 7.227, 11.403], [3.798, 2.827, 8.522], [10.419, 5.594, 7.772], [8.931, 3.667, 6.241], [3.517, 6.931, 6.274], [4.197, 7.532, 12.975], [3.76, 1.294, 10.793], [4.469, 2.516, 9.936], [7.684, 4.024, 11.486], [5.769, 10.042, 10.994], [2.628, 7.058, 8.857], [5.298, 7.05, 8.098], [6.586, 6.3, 8.69], [7.928, 9.798, 12.458], [7.691, 7.498, 8.755], [8.765, 6.406, 10.888], [1.378, 5.684, 7.094], [2.359, 1.577, 14.992], [6.243, 9.913, 12.506], [9.418, 2.564, 10.309], [10.434, 0.173, 11.309], [4.754, 1.205, 6.58], [3.985, 2.627, 6.918], [8.012, 0.442, 10.142], [6.998, 6.228, 18.688], [5.816, 10.239, 8.551], [1.142, 0.468, 6.363], [2.912, 8.216, 13.675], [9.658, 3.0, 8.803], [2.752, 2.215, 13.523], [2.437, 2.69, 6.369], [10.514, 8.805, 15.24], [10.167, 6.987, 8.549], [7.415, 5.614, 11.412], [4.515, 3.662, 11.06], [5.508, 8.6, 13.104], [7.506, 3.908, 5.455], [1.706, 8.67, 10.85], [6.418, 0.455, 9.824], [3.308, 9.922, 7.673], [10.198, 4.263, 12.244], [5.055, 7.336, 6.51], [0.515, 9.55, 10.241], [9.046, 7.384, 9.622], [6.342, 5.831, 10.217], [8.741, 1.788, 12.523], [9.592, 8.757, 10.193], [0.813, 5.469, 12.423], [1.452, 8.335, 6.769], [1.031, 9.946, 8.769], [2.408, 7.235, 10.495], [2.111, 4.793, 13.032], [5.306, 8.948, 6.287], [1.303, 6.136, 11.004], [7.111, 6.162, 12.891], [5.923, 6.235, 5.645], [10.247, 4.506, 8.955], [1.723, 9.815, 7.348], [6.281, 4.722, 6.216], [6.855, 5.044, 7.706], [4.933, 3.802, 6.288], [8.547, 2.899, 7.624], [9.44, 5.187, 6.551], [0.447, 2.175, 8.218], [0.943, 2.064, 6.648], [4.836, 10.209, 7.245], [6.736, 6.976, 17.268], [9.063, 3.252, 11.738], [1.038, 5.027, 20.717], [10.184, 10.636, 16.146], [1.243, 6.643, 24.335], [1.238, 9.085, 24.397], [9.993, 2.697, 23.974], [2.989, 6.692, 22.377], [4.739, 6.642, 24.334], [2.99, 1.445, 22.393], [2.989, 7.938, 23.966], [3.276, 4.286, 14.502], [10.069, 2.065, 19.371], [9.99, 9.417, 22.584], [2.426, 8.043, 16.746], [6.492, 2.697, 23.974], [6.761, 3.725, 17.848], [3.547, 6.092, 17.151], [7.217, 6.376, 15.792], [8.511, 2.605, 17.985], [6.487, 6.696, 22.376], [2.96, 2.807, 15.915], [1.242, 5.28, 22.859], [2.99, 4.163, 22.577], [8.241, 9.085, 24.399], [1.241, 3.842, 24.393], [8.193, 10.455, 20.653], [9.99, 7.941, 23.967], [9.051, 0.195, 17.853], [4.823, 5.208, 20.708], [8.312, 5.242, 20.76], [2.265, 5.784, 15.57], [4.809, 0.275, 20.764], [9.97, 10.608, 19.71], [4.74, 10.532, 22.875], [3.761, 4.405, 18.221], [9.993, 6.693, 22.38], [9.892, 3.924, 20.272], [8.242, 10.533, 22.877], [6.492, 4.168, 22.58], [8.242, 1.4, 24.352], [2.991, 2.695, 23.975], [1.24, 10.532, 22.876], [9.994, 4.163, 22.575], [8.244, 5.279, 22.856], [1.244, 1.398, 24.351], [4.738, 9.083, 24.395], [6.476, 1.329, 20.316], [4.742, 1.397, 24.35], [5.133, 7.141, 17.212], [6.025, 2.012, 9.717], [1.133, 10.213, 17.534], [10.296, 8.517, 19.42], [6.492, 9.421, 22.587], [8.244, 3.842, 24.39], [6.491, 1.449, 22.393], [6.49, 7.939, 23.966], [2.381, 2.825, 20.003], [6.933, 10.256, 16.913], [5.955, 0.894, 13.198], [4.74, 5.279, 22.858], [2.989, 9.418, 22.584], [7.838, 2.889, 20.169], [9.991, 1.444, 22.394], [1.274, 10.632, 20.665], [8.239, 6.645, 24.33], [2.429, 6.458, 18.875], [3.027, 0.984, 20.102], [5.256, 2.815, 19.684], [9.446, 4.314, 18.42], [4.74, 3.84, 24.391], [4.933, 2.826, 17.449], [2.953, 4.678, 20.089], [6.558, 4.54, 19.788], [3.132, 9.428, 19.064], [3.317, 10.049, 17.105], [7.538, 8.388, 17.404], [0.773, 1.397, 15.098], [4.807, 4.685, 15.981], [6.77, 1.1, 18.36], [3.073, 10.675, 15.25], [1.52, 7.558, 14.868], [4.43, 2.177, 12.473], [8.954, 2.068, 16.11], [1.579, 8.278, 18.714], [6.257, 5.115, 14.499], [0.265, 6.62, 13.485], [7.502, 1.878, 14.678], [7.705, 3.771, 14.279], [8.524, 7.848, 14.162], [6.021, 1.728, 15.994], [8.182, 7.662, 20.356], [8.062, 10.38, 15.142], [5.044, 3.576, 13.725], [5.17, 9.632, 16.693], [3.732, 1.282, 18.107]]}, "run_times": ["melt and quench of 2 cells with the learned potential PET-MAD, 64 runs (166 atoms): 2,169 to 5,450 s each on 4 vCPUs (AMD EPYC, Intel Xeon).", "r²SCAN relaxation, 127 runs (166 atoms): 110 to 1,096 s each on 16 vCPUs (AMD EPYC, Intel Xeon).", "HSE06 single point, 4 runs (166 atoms): 696 to 1,161 s each on 16 vCPUs (Intel Xeon)."]}